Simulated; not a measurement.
{"formula": "Cu3ZnCo4O12", "space_group": "Im-3", "property": "plasma frequency and Fermi velocity", "method": {"name": "r²SCAN+U (U = 3 eV on Cu and 2.3 eV on Co)", "program": "The DFT code and BoltzTraP2 26.3.1", "known_error": "In our tests on 28 metals, its plasma frequencies missed the measured ones by 13% in the median and were mostly too high, most of all in the magnets Fe and FeSn, at 1.7 and 2.6 times the measured."}, "notes": ["BoltzTraP2 interpolated the bands from 216 irreducible k-points. The sums over the Fermi surface are at 300 K, without spin–orbit coupling, averaged over magnetic domains. The plasma frequency is Drude's, unscreened. All electrons are taken to have one mean free path λ, which isn't calculated. Correlations that make electrons heavier are left out.", "These figures depend on the U, and this method can leave a real Mott insulator metallic.", "These are the figures of the magnetic order that is given, and can change much with that order.", "The remaining notes are on the crystal's structure and ground state.", "r²SCAN+U can choose the wrong magnetic order, or give one to a crystal that really has none."], "caution": "The crystal's structure or ground state is in some doubt; see the notes after the results.", "structure": {"cell": {"a": 7.044}, "sites": [["Cu", "6b", 0, 0.5, 0.5], ["Zn", "2a", 0, 0, 0], ["Co", "8c", 0.25, 0.25, 0.25], ["O", "24g", 0, 0.1734, 0.3052]], "relaxed_in": "r²SCAN+U (U = 3 eV on Cu and 2.3 eV on Co)", "starting_structure": "a calculated one from the Alexandria database"}, "values": {"plasma_frequency_eV": 1.53, "rms_fermi_velocity_1e5_m_per_s": 1.56, "resistivity_times_mean_free_path_1e-16_ohm_m2": 34.2, "spin_polarisation_of_current_percent": -33}, "ground_state": {"method": "r²SCAN+U", "program": "dft", "energy_above_hull_meV_per_atom": 168, "magnetic_order": "ferrimagnetic", "kind_of_order_is_decided_in_this_method": false}, "notes_on_the_results": {"notes": ["The mean plasma frequency is 0.89 eV for the majority spin and 1.25 eV for the minority spin, which add in squares. In these sums the two spins have 0.11 and 0.22 states per eV and atom, with root-mean-square velocities of 1.58 and 1.56 × 10⁵ m/s. With one relaxation time, the current's spin polarisation is 33%, in favour of the minority spin.", "The remaining notes are on the crystal's structure and ground state.", "The magnetic order is undecided, since the lowest states are too close to rank with confidence.", "The ground state's Fermi level lies about 0.3 eV below a gap of about 0.4 eV, with 1 hole between them for every 20 atoms.", "The crystal comes out as a metal with its U, which suits insulators: a U favours moments, and an order of charges or orbitals that would open a gap can be missed."]}, "run_times": {"this_property": ["r²SCAN+U single point with band energies, 3 runs (20 atoms, 500 k-points, spin-polarised): from 52 s (bands at 89 k-points) to 94 s (bands at 320 k-points) on 16 vCPUs (Intel Xeon), summing to 3.8 min.", "BoltzTraP2, band interpolation and Boltzmann transport, 2 runs (20 atoms, 11 bands): 4 s (89 irreducible k-points) and 4 s (216 irreducible k-points) on 4 vCPUs (AMD EPYC).", "Together these used 61 vCPU-minutes."]}}